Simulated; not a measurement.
{"formula": "YFeRhGe2", "space_group": "I-4m2", "property": "magnetic ordering temperature, exchange couplings and magnons", "method": {"name": "r²SCAN linear response, with a classical Monte Carlo", "program": "The DFT code and UppASD 6.0.2"}, "notes": ["The spins are turned slightly, with all the electrons free to relax, and the energy is mapped on E = −Σ J e·e over pairs of unit vectors, so a positive J favours parallel spins.", "The model leaves out anisotropy, which can hold a collinear order against a small gain.", "The Curie–Weiss temperature is much rougher than an ordering temperature, and can have the wrong sign where couplings compete.", "A coupling's neighbours are the number of such pairs that an atom of its first site has, on average.", "The remaining notes are on the crystal's structure and ground state.", "r²SCAN puts the magnetic metals Cr, Fe and Co too low in energy beside many of their compounds, so one that has been made can seem unstable, most of all where that element is among its competing phases.", "r²SCAN can give a metal moments that are too large, or that the real one lacks, and can choose the wrong order."], "caution": "Some of these results are doubtful; see the notes after them.", "values": {"neel_temperature_K": null, "mean_field_temperature_K": null, "curie_weiss_temperature_K": -285, "model_keeps_the_order": false, "magnon_bandwidth_meV": null, "mean_spins_with_what_they_induce_μB": {"Fe": 3.21}, "chief_couplings": [{"pair": "Fe–Fe", "distance_Å": 4.05, "neighbours": 4, "spins": "opposed", "J_meV": -20.5}, {"pair": "Fe–Fe", "distance_Å": 5.73, "neighbours": 2, "spins": "parallel", "J_meV": 9.9}, {"pair": "Fe–Fe", "distance_Å": 5.73, "neighbours": 2, "spins": "parallel", "J_meV": -1.3}, {"pair": "Fe–Fe", "distance_Å": 5.98, "neighbours": 4, "spins": "opposed", "J_meV": 2.8}, {"pair": "Fe–Fe", "distance_Å": 5.98, "neighbours": 4, "spins": "parallel", "J_meV": -0.3}, {"pair": "Fe–Fe", "distance_Å": 8.1, "neighbours": 4, "spins": "parallel", "J_meV": -1.5}, {"pair": "Fe–Fe", "distance_Å": 8.28, "neighbours": 8, "spins": "opposed", "J_meV": -1.2}, {"pair": "Fe–Fe", "distance_Å": 8.28, "neighbours": 8, "spins": "parallel", "J_meV": 0.7}, {"pair": "Fe–Fe", "distance_Å": 11.46, "neighbours": 2, "spins": "parallel", "J_meV": -1.4}, {"pair": "Fe–Fe", "distance_Å": 11.46, "neighbours": 2, "spins": "parallel", "J_meV": -0.2}, {"pair": "Fe–Fe", "distance_Å": 11.58, "neighbours": 16, "spins": "half opposed", "J_meV": 0.7}]}, "structure": {"cell": {"a": 4.051, "c": 10.496}, "sites": [["Y", "2a", 0, 0, 0], ["Fe", "2c", 0, 0.5, 0.25], ["Rh", "2d", 0, 0.5, 0.75], ["Ge", "4e", 0, 0, 0.3807]], "relaxed_in": "r²SCAN", "starting_structure": "a calculated one from the Open Quantum Materials Database"}, "ground_state": {"method": "r²SCAN", "program": "dft", "energy_above_hull_meV_per_atom": 48, "magnetic_order": "antiferromagnetic"}, "notes_on_the_results": {"notes": ["In this calculation it is a metal. The moment on Rh (0.14 μB) counts as induced, and not as a spin. Induced moments are by Hirshfeld's partitioning.", "All of one atom's couplings add up to: Fe +91.8 meV. In such a sum each counts as positive where it favours this order. The model fades them out between 12 and 24 Å, and each sum is of the faded ones, though the chief couplings are given whole. Pairs that the crystal's symmetry relates have different couplings in this order, which no Heisenberg model on a rigid lattice would give. One cause may be that the order strains the cell, so that the pairs' lengths differ from those listed by up to 0.06 Å. The couplings are therefore averaged, and then add up to: Fe +90.7 meV. In the model, parallel spins lie 82 meV per spin above this order, with the structure held.", "Cooled in UppASD, the model ends in a spiral or canted state, 0.73 meV per spin below this order. That gain is 1.6% of the cooled state's energy. In that state the Fe–Fe pairs at 11.58 Å that are opposed in this order have a mean cosine of 0.00, and the Fe–Fe pairs at 11.96 Å that are parallel in this order have a mean cosine of −1.00. That is for the averaged couplings. With those that were calculated, a small turn lowers this order's energy.", "In a classical Monte Carlo (UppASD) the cooled state orders at 168 K, against 356 K in mean field. Since that state isn't the collinear order that was calculated, neither of its temperatures is given as a value. Couplings from small turns may not hold so far from the calculated order, so they suggest only that turning some spins would lower it.", "The response is on a k-mesh of 675 points, with a smearing of 0.1 eV.", "A metal's distant couplings converge slowly. In our test on 142 metals of up to 16 atoms, by the force theorem, a k-mesh 1.5 times as fine, with the couplings faded out by 36 Å, changed the mean-field temperature by a median 1%. It changed those stiffnesses and magnon speeds that we would give as values by a median 3%, and one in ten by over 14%, and it reversed the order's stability against small turns in 9 of the metals.", "The remaining notes are on the crystal's structure and ground state.", "In its magnetic order, a distortion strains the crystal by up to 1.0%, which is averaged out in the structure that is given."]}, "run_times": {"this_property": ["r²SCAN single point (10 atoms, 96 k-points, spin-polarised, light settings): 17 s on 4 vCPUs (AMD EPYC).", "r²SCAN single point with exchange couplings (10 atoms, 675 k-points, spin-polarised): 7.5 min on 16 vCPUs (Intel Xeon).", "UppASD, classical Heisenberg Monte Carlo temperature scan with the model's ground state (2 spins and 680 couplings per cell, supercells of some thousands of spins): 7.1 min on 2 vCPUs (AMD EPYC).", "Together these used 2.3 vCPU-hours."]}}